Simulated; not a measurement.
{"property": "formation energy and charge levels of a defect in a 2D semiconductor or insulator", "host": "monolayer MoTe₂ (2H)", "formula": "MoTe2", "defect": "an interstitial of Zr inside the layer", "symbol": "Zr_i", "series": ["Interstitials in monolayer MoTe₂, with what is put in changing", "Monolayers with Zr as an interstitial, with the host changing"], "method": "Plane-wave PAW DFT in our DFT code, on a free-standing monolayer that repeats only in its plane, with no symmetry and no vibrations. r²SCAN+rVV10 made 95 rough relaxations in a cell of 36 sites at one k-point, from different sites, remade bonds, random moves and net spins, and from the lowest neutral shapes among 120 relaxations in a learned potential. The search had no starts from the learned potential PET-MAD. In 3,051 other cases its starts gave a neutral form over 0.1 eV (4% of a typical gap) below the other first starts' in 1.0%, and such a form of another defect in 2.4%. That test covered only neutral states. r²SCAN+rVV10 relaxed the lowest few at each charge in the main cell of 108 sites at Γ, and HSE06, which has no dispersion here, relaxed the lowest few of those, and each charge's shape at the next. r²SCAN+rVV10 also tried HSE06's lowest. rev-vdW-DF2 relaxed only r²SCAN+rVV10's lowest, or failing that HSE06's. Each of these three functionals has its own lattice, which is held. Forces were brought under 0.025 eV/Å. The charges from −2 to +2 were tried. The screened hybrid is a single point on HSE06's structure. It is r²SCAN with a share of exact exchange that follows the sheet's calculated screening, from 5% at short range to 100% at long range. Spin–orbit coupling is only in the values that name it, which are single points with any moment along the normal. Each listed charge's lowest state in the main cell was tested by our DFT code's search for lower electronic states. A charged cell is corrected to a lone defect by our own form of the dielectric-slab correction (after Komsa and others, Phys. Rev. X 4, 031044), with r²SCAN+rVV10's static polarisabilities and the far atoms' potentials. The large cell has 243 sites.", "lab_check_and_known_error": "This kind missed its lab check for levels, sites and ionisation energies, and passed it for the type of doping. The levels were measured by tunnelling in Mo and W dichalcogenides on substrates, while these sheets are free, and are themselves uncertain by 0.1 to 0.35 eV. With spin–orbit shifts added, HSE06's one-electron levels missed 21 measured depths by 0.30 eV on average (14% of the gap, against a mark of 10%), mostly by being shallower, and ordered 87% of clearly different pairs rightly. Its charge transition levels missed 12 by 0.29 eV (15%), the screened hybrid's by 0.27 (14%), and both ordered only 55% rightly. HSE06 had the measured type of doping in 24 of 26 cases, and the site, shape or spin in 10 of 14, some of them measured on thicker crystals, and two hosts' ionisation energies missed by 3% on average. Before doubtful measurements were set aside those were 25 of 29, 10 of 15 and, for three hosts, 6%. No formation energy was checked against a measurement. In r²SCAN+rVV10, and mostly in Mo and W dichalcogenides, a cell about twice as large moved formation energies and levels by 0.02 eV on average (under 1% of the mean energy or gap), though a shallow carrier's can move by 0.2. In that functional VASP repeated 49 formation energies to 0.02 eV on average (0.7% of their mean size), and 99 levels to under 0.01 eV (0.3% of the gap). In 59 cases from across this kind, a search with three times the starts found an HSE06 state that was over 0.1 eV lower (4% of a typical gap) at 10 of 195 charges, by up to 0.85 eV, though at none in a Mo or W dichalcogenide.", "definitions": "A defect counts as named while its guests stay near their sites and no other atom leaves its own by most of a bond. Other defects of the same atoms, such as swaps, weren't searched in full. Charge transition levels are thermodynamic, between the lowest shapes and spins found at each charge, and include the weakly screened energy of charging a sheet in vacuum. Of the band gaps, only the screened hybrid's and G₀W₀'s have that energy too, so a level just beyond another method's edge (a negative depth) can be inside a free sheet's gap. The screened hybrid's depths can be a few tenths of an eV too large, as its gap is mostly wider than G₀W₀'s and lacks spin–orbit coupling. A substrate or a dielectric would narrow the gap, and make donors and acceptors shallower. A carrier spreads over the cell if its mean weight on the outer half of the atoms is over 60% of that on all. A charge that is only such a carrier isn't counted, and a method that doesn't hold a charge has no value for its levels. A defect that is positive at mid-gap acts as a donor, and one that is negative as an acceptor, while a neutral one may still be a deep trap. There two charges are given where a level lies within 0.1 eV, and a neutral defect's spread carrier counts as given up. The screening length is 2π times the in-plane polarisability. One-electron levels are Kohn–Sham eigenvalues above that method's valence band, aligned by the far atoms with no charge correction. They're among the ten bands on either side of the last filled one, less those that spread over the cell. Without spin or spin–orbit coupling each holds two electrons. HSE06's solid reservoirs have r²SCAN+rVV10's cells, which are scaled to its own minimum unless they hold layers, chains or molecules. In a limit that is rich in one of the host's elements, the monolayer sets the other's, and no further compound is considered. A method in which the monolayer is unstable against its elements has no such limits. Heights count from the bent sheet, and nearest atoms are in Å from the defect's middle, with z along the normal. Moments are Hirshfeld's. A small v is a vacancy.", "notes": ["In r²SCAN+rVV10 neutral Zr_i is metastable, since the same atoms are lower as another defect, which is described at the end. No barrier between them was calculated, and no other neutral value is of that form.", "In HSE06 the level to the charge +2 lies well inside the valence band, and isn't listed.", "In HSE06 the level to the charge -2 lies well inside the conduction band, and isn't listed.", "In HSE06 the charge +1 is stable over less than 0.15 eV, which is within the method's error."], "host_values": {"lattice_constants_Å": {"HSE06": [3.512], "r²SCAN+rVV10": [3.54], "rev-vdW-DF2": [3.538]}, "bonds_in_HSE06_Å": {"Mo–Te": [2.7]}, "band_gap_eV": {"HSE06": 1.57, "screened hybrid": 1.9, "r²SCAN+rVV10": 1.17, "rev-vdW-DF2": 1.11, "r²SCAN+rVV10 with spin–orbit coupling": 1.04, "G₀W₀ from r²SCAN, on HSE06's structure": 1.67}, "valence_band_from_the_vacuum_eV": {"HSE06": -5.22, "screened hybrid": -5.4, "r²SCAN+rVV10": -5.08, "rev-vdW-DF2": -5.08, "r²SCAN+rVV10 with spin–orbit coupling": -4.95}, "static_screening_length_in_r²SCAN+rVV10_Å": 67.6, "carriers_trapped_by_the_perfect_sheet": {"about": "In the same cells and methods, the sheet with no defect was searched for a pair of holes or of electrons that traps itself, from joined atoms and broken bonds, and in HSE06 for a single carrier, from a few distortions. A positive depth means that they are lower trapped than in the band, and a negative one that the state is metastable. No barrier to trapping was calculated, and none of this was checked against a measurement.", "states": [{"carriers": "an electron", "structure_in_HSE06": "No bond is made or broken. The largest moment is 0.78 μB, on Mo.", "transition": "(0/-1)", "below_the_conduction_band_eV": {"HSE06": -0.06, "screened hybrid": 0.02}}, {"carriers": "two electrons", "structure_in_HSE06": "No bond is made or broken. The largest moment is 0.80 μB, on Mo.", "transition": "(0/-2)", "below_the_conduction_band_eV": {"HSE06": -0.33, "screened hybrid": -0.24}}]}, "formation_energy_eV_per_formula_unit": {"HSE06": -1.0, "r²SCAN+rVV10": -0.66, "rev-vdW-DF2": -0.53}}, "formation_energy_when_neutral_eV": {"caution": "Some of these results are doubtful; see the notes after them.", "from hcp Zr": {"r²SCAN+rVV10 in the large cell": 0.43}, "notes_on_the_results": {"caution": ["At the charge 0 the same atoms were 0.1 eV lower as another defect, in r²SCAN+rVV10, which isn't counted."]}}, "energy_released_as_the_free_neutral_atom_joins_the_sheet_eV": {"HSE06": 5.38, "r²SCAN+rVV10": 5.48, "rev-vdW-DF2": 5.68, "r²SCAN+rVV10 in the large cell": 5.53}, "charge_with_the_Fermi_level_at_mid_gap": {"HSE06": "0", "screened hybrid": "0", "r²SCAN+rVV10": "0", "rev-vdW-DF2": "0"}, "charges_stable_within_the_gap": {"HSE06": [1, 0, -1], "screened hybrid": [1, 0, -1]}, "charge_transition_levels": [{"transition": "(+1/0)", "caution": "Some of these results are doubtful; see the notes after them.", "from_the_vacuum_eV": {"HSE06": -5.19, "screened hybrid": -5.1, "r²SCAN+rVV10": -5.13, "rev-vdW-DF2": -5.17, "r²SCAN+rVV10 with spin–orbit coupling": -5.12, "r²SCAN+rVV10 in the large cell": -5.16}, "above_the_valence_band_eV": {"HSE06": 0.02, "screened hybrid": 0.3, "r²SCAN+rVV10": -0.06, "rev-vdW-DF2": -0.08, "r²SCAN+rVV10 with spin–orbit coupling": -0.17, "r²SCAN+rVV10 in the large cell": -0.08}, "below_the_conduction_band_eV": {"HSE06": 1.55, "screened hybrid": 1.6, "r²SCAN+rVV10": 1.23, "rev-vdW-DF2": 1.19, "r²SCAN+rVV10 with spin–orbit coupling": 1.21, "r²SCAN+rVV10 in the large cell": 1.25}, "notes_on_the_results": {"caution": ["At the charge 0 the same atoms were 0.1 eV lower as another defect, in r²SCAN+rVV10, which isn't counted."]}}, {"transition": "(0/-1)", "caution": "Some of these results are doubtful; see the notes after them.", "from_the_vacuum_eV": {"HSE06": -3.93, "screened hybrid": -3.86, "r²SCAN+rVV10": -3.93, "rev-vdW-DF2": -3.91, "r²SCAN+rVV10 with spin–orbit coupling": -3.91, "r²SCAN+rVV10 in the large cell": -3.97}, "above_the_valence_band_eV": {"HSE06": 1.28, "screened hybrid": 1.54, "r²SCAN+rVV10": 1.15, "rev-vdW-DF2": 1.17, "r²SCAN+rVV10 with spin–orbit coupling": 1.03, "r²SCAN+rVV10 in the large cell": 1.11}, "below_the_conduction_band_eV": {"HSE06": 0.28, "screened hybrid": 0.37, "r²SCAN+rVV10": 0.03, "rev-vdW-DF2": -0.06, "r²SCAN+rVV10 with spin–orbit coupling": 0.0, "r²SCAN+rVV10 in the large cell": 0.06}, "notes_on_the_results": {"caution": ["At the charge 0 the same atoms were 0.1 eV lower as another defect, in r²SCAN+rVV10, which isn't counted."]}}], "agreement_of_the_methods": "HSE06, r²SCAN+rVV10 and rev-vdW-DF2 agree on the sign of the formation energy from the elements, and span 0.35 eV, or 52% of the largest. HSE06, screened hybrid, r²SCAN+rVV10 and rev-vdW-DF2 agree on its charge at mid-gap. From the vacuum, the 4 functionals' (+1/0) levels span 0.09 eV, or 6% of HSE06's gap. From the vacuum, the 4 functionals' (0/-1) levels span 0.07 eV, or 4% of HSE06's gap.", "states": [{"charge": 1, "method": "HSE06", "net_spin_μB": 1, "structure": "One Mo lies in the sheet's middle plane, in a hollow, with 2 Mo at 2.51 Å, 1 Zr at 2.61 Å and 6 Te at 2.73 (×4) and 2.75 (×2) Å. One Zr lies 0.64 Å sideways from a site of Mo, with 5 Mo at 2.61, 3.04 (×2), 3.64 and 3.66 Å and 6 Te at 2.69 (×2) and 3.09 (×4) Å.", "largest_moments_μB": ["Mo 0.46", "Zr 0.21", "Mo 0.10", "Mo 0.10"], "Bader_charges_e": ["Mo +0.43", "Zr +1.50"], "one_electron_levels_in_the_gap_eV": {"HSE06": ["1.20: up, empty, 65% on Mo, 31% on Te", "1.36: up, empty, 68% on Mo, 31% on Te", "1.54: up, empty, 76% on Mo, 22% on Te", "0.62: down, empty, 57% on Mo, 25% on Te, 18% on Zr", "1.27: down, empty, 65% on Mo, 31% on Te", "1.41: down, empty, 68% on Mo, 31% on Te"], "r²SCAN+rVV10 with spin–orbit coupling": ["0.18: empty", "0.77: empty", "0.83 (×2): empty", "0.86: empty"]}, "charge_correction_eV": 0.66, "nearest_atoms": ["Mo 0.00 -1.30 0.00", "Zr 0.00 1.30 0.00", "Mo -2.14 -2.61 0.00", "Mo 2.14 -2.61 0.00", "Te -0.01 3.02 2.07", "Te 0.00 3.02 -2.08", "Te -1.87 -0.41 1.78", "Te -1.87 -0.41 -1.78", "Te 1.87 -0.41 1.78", "Te 1.87 -0.41 -1.78", "Te 0.00 -3.43 1.74", "Te 0.00 -3.44 -1.74", "Mo 1.75 3.79 0.00", "Mo -1.76 3.79 0.00", "Mo 3.59 0.72 0.00", "Mo -3.60 0.72 0.00", "Te 3.51 2.74 -1.78", "Te 3.51 2.74 1.78"], "next_states_found": [{"higher_by_eV": {"HSE06": 0.14}, "net_spin_μB": 1, "structure": "One Mo lies in the sheet's middle plane, in a hollow, with 2 Mo at 2.53 and 2.55 Å, 1 Zr at 2.66 Å and 6 Te at 2.70 (×2), 2.72 (×2) and 2.78 (×2) Å. One Zr lies 0.92 Å sideways from a site of Mo, with 4 Mo at 2.66, 2.81, 3.27 and 3.33 Å and 8 Te at 2.73 (×2), 2.98 (×2), 3.41 (×2) and 3.50 (×2) Å. Of the host's atoms, these have drawn together: Mo–Mo from 3.51 to 3.15 Å and Mo–Mo from 3.51 to 3.16 Å."}]}, {"charge": 0, "method": "HSE06", "net_spin_μB": 0, "structure": "One Mo lies in the sheet's middle plane, in a hollow, with 2 Mo at 2.49 Å, 1 Zr at 2.60 Å and 6 Te at 2.72 (×2) and 2.74 (×4) Å. One Zr lies 0.56 Å sideways from a site of Mo, with 5 Mo at 2.60, 3.14 (×2) and 3.64 (×2) Å and 6 Te at 2.72 (×2) and 3.04 (×4) Å. Of the host's atoms, these have drawn together: Mo–Mo from 3.51 to 3.15 Å (×2) and Mo–Mo from 3.51 to 3.16 Å.", "Bader_charges_e": ["Mo +0.39", "Zr +1.52"], "one_electron_levels_in_the_gap_eV": {"HSE06": ["0.00: filled, 60% on Mo, 29% on Te, 11% on Zr", "1.33: empty, 66% on Mo, 30% on Te"], "r²SCAN+rVV10 with spin–orbit coupling": ["0.88 (×2): empty", "0.99 (×2): empty"]}, "nearest_atoms": ["Mo 0.00 -1.30 0.00", "Zr 0.00 1.30 -0.01", "Mo -2.16 -2.55 0.00", "Mo 2.15 -2.55 0.00", "Te 0.00 3.09 2.03", "Te 0.00 3.10 -2.05", "Te 0.00 -3.37 1.76", "Te 0.00 -3.37 -1.77", "Te -1.87 -0.33 1.75", "Te 1.86 -0.33 1.75", "Te -1.87 -0.33 -1.76", "Te 1.87 -0.33 -1.76", "Mo 1.77 3.89 0.00", "Mo -1.77 3.89 -0.01", "Mo -3.61 0.81 -0.01", "Mo 3.60 0.80 0.00", "Mo 0.00 -5.43 0.00"]}, {"charge": -1, "method": "HSE06", "net_spin_μB": 1, "structure": "One Mo lies in the sheet's middle plane, in a hollow, with 2 Mo at 2.50 Å, 1 Zr at 2.60 Å and 6 Te at 2.71 (×2) and 2.75 (×4) Å. One Zr lies 0.53 Å sideways from a site of Mo, with 5 Mo at 2.60, 3.16 (×2) and 3.65 (×2) Å and 6 Te at 2.72 (×2) and 3.03 (×4) Å. Of the host's atoms, these have drawn together: Mo–Mo from 3.51 to 3.12 Å and Mo–Mo from 3.51 to 3.16 Å.", "largest_moments_μB": ["Mo 0.87", "Mo 0.16", "Mo -0.07", "Mo -0.07", "Mo -0.06", "Mo 0.05", "Mo -0.05"], "Bader_charges_e": ["Mo +0.38", "Zr +1.51"], "one_electron_levels_in_the_gap_eV": {"HSE06": ["0.54: up, filled, 74% on Mo, 24% on Te", "1.46: up, empty, 64% on Mo, 31% on Te", "0.05: down, filled, 67% on Mo, 26% on Te, 7% on Zr", "1.47: down, empty, 62% on Mo, 33% on Te, 5% on Zr"], "r²SCAN+rVV10 with spin–orbit coupling": ["0.01: filled", "0.07: filled", "0.66: filled", "1.02: empty"]}, "charge_correction_eV": 0.62, "nearest_atoms": ["Mo 0.01 -1.30 0.00", "Zr -0.01 1.30 0.00", "Mo 2.20 -2.50 0.00", "Mo -2.16 -2.56 0.00", "Te -0.01 -3.37 1.75", "Te -0.01 -3.37 -1.75", "Te -0.02 3.11 2.03", "Te -0.02 3.11 -2.03", "Te 1.86 -0.31 1.76", "Te 1.86 -0.31 -1.76", "Te -1.88 -0.33 1.75", "Te -1.88 -0.33 -1.75", "Mo 1.74 3.92 0.00", "Mo -1.78 3.92 0.00", "Mo -3.63 0.82 0.00", "Mo 3.61 0.81 0.00", "Mo -0.19 -5.45 0.00"], "next_states_found": [{"higher_by_eV": {"HSE06": 0.17}, "net_spin_μB": 1, "structure": "One Mo lies in the sheet's middle plane, in a hollow, with 2 Mo at 2.56 Å, 6 Te at 2.68 (×2), 2.73 (×2) and 2.79 (×2) Å and 1 Zr at 2.82 Å. One Zr lies 1.30 Å sideways from a site of Mo, with 4 Mo at 2.72, 2.82, 2.90 and 3.70 Å and 6 Te at 2.75 (×2), 2.92 (×2) and 3.12 (×2) Å. From it, that site's other neighbours are 2 Te at 3.78 Å. Its moments are opposed (a broken-symmetry state), so this isn't a true gap between multiplets."}, {"higher_by_eV": {"HSE06": 0.29}, "net_spin_μB": 3, "structure": "One Mo lies in the sheet's middle plane, in a hollow, with 2 Mo at 2.56 Å, 6 Te at 2.68 (×2), 2.74 (×2) and 2.80 (×2) Å and 1 Zr at 2.84 Å. One Zr lies 1.34 Å sideways from a site of Mo, with 4 Mo at 2.72, 2.84, 2.88 and 3.74 Å and 6 Te at 2.75 (×2), 2.91 (×2) and 3.10 (×2) Å. From it, that site's other neighbours are 2 Te at 3.85 Å."}]}], "lowest_neutral_shapes_of_the_search": [{"method": "r²SCAN+rVV10, roughly, in the small cell", "above_the_lowest_eV": 0.0, "net_spin_μB": 0, "structure": "One Mo lies in the sheet's middle plane, in a hollow, with 2 Mo at 2.49 and 2.51 Å, 1 Zr at 2.60 Å and 6 Te at 2.73 (×2) and 2.75 (×4) Å. One Zr lies 0.59 Å sideways from a site of Mo, with 5 Mo at 2.60, 3.12, 3.14, 3.61 and 3.65 Å and 6 Te at 2.73 (×2), 3.04 (×2) and 3.06 (×2) Å. Of the host's atoms, these have drawn together: Mo–Mo from 3.54 to 3.14 Å, Mo–Mo from 3.54 to 3.15 Å and Mo–Mo from 3.54 to 3.19 Å."}, {"method": "r²SCAN+rVV10, roughly, in the small cell", "above_the_lowest_eV": 2.11, "net_spin_μB": 0, "structure": "One Zr lies in the sheet's middle plane, in a hollow, with 3 Mo at 2.54 (×2) and 2.56 Å and 6 Te at 2.82 Å. Of the host's atoms, these have drawn together: Mo–Mo from 3.54 to 3.09 Å, Mo–Mo from 3.54 to 3.10 Å, Mo–Mo from 3.54 to 3.12 Å (×2) and Mo–Mo from 3.54 to 3.18 Å (×2)."}], "the_same_neutral_atoms_as_another_defect": {"lower_by_eV": {"HSE06": -0.07, "r²SCAN+rVV10": 0.05}, "method": "HSE06", "net_spin_μB": 0, "structure": "One Mo lies in the sheet's middle plane, in a hollow, with 3 Mo at 2.45 and 2.48 (×2) Å and 6 Te at 2.73 (×4) and 2.74 (×2) Å. One Zr lies on a site of Mo, with 6 Te at 2.83 (×4) and 2.88 (×2) Å and 6 Mo at 3.20, 3.56 (×4) and 3.58 Å. Of the host's atoms, these have drawn together: Mo–Mo from 3.51 to 3.11 Å and Mo–Mo from 3.51 to 3.15 Å (×2)."}, "run_times": ["r²SCAN+rVV10 single point in our DFT code (36 atoms): 14 s on 4 vCPUs (AMD EPYC).", "r²SCAN+rVV10 rough relaxations of the search, up to eight in turn, in our DFT code, 21 runs (37 atoms): 41 to 2,025 s each on 4 vCPUs (AMD EPYC 9755).", "relaxations with a learned potential, and not DFT (37 atoms): 3 s on one shared H100.", "r²SCAN+rVV10 single point in our DFT code, 7 runs (108 to 109 atoms): 43 to 242 s each on 16 vCPUs (AMD EPYC, AMD EPYC 9755).", "r²SCAN+rVV10 relaxation in our DFT code, 16 runs (109 atoms): 127 to 966 s each on 16 vCPUs (AMD EPYC 9755, Intel Xeon 6975P-C).", "HSE06 single point in our DFT code (108 atoms): 14 s on one H100.", "HSE06 relaxation in our DFT code, 19 runs (109 atoms): 12 to 60 s each on one H100.", "r²SCAN+rVV10 search for a lower electronic state in our DFT code, 7 runs (109 atoms): 706 to 1,562 s each on 16 vCPUs (AMD EPYC 9755, Intel Xeon 6975P-C).", "HSE06 search for a lower electronic state in our DFT code, 7 runs (109 atoms): 60 to 145 s each on one H100.", "screened hybrid single point in our DFT code (108 atoms): 31 s on one H200.", "screened hybrid single point with a search for a lower electronic state in our DFT code, 5 runs (109 atoms): 52 to 170 s each on one H100.", "rev-vdW-DF2 single point in our DFT code (108 atoms): 26 s on 16 vCPUs (AMD EPYC).", "rev-vdW-DF2 relaxation with a search for a lower electronic state in our DFT code, 5 runs (109 atoms): 119 to 553 s each on 16 vCPUs (AMD EPYC 9755).", "r²SCAN+rVV10 spin–orbit single point in our DFT code (108 atoms): 15 s on one H200.", "r²SCAN+rVV10 spin–orbit single point with a search for a lower electronic state in our DFT code, 5 runs (109 atoms): 31 to 62 s each on one H100.", "r²SCAN+rVV10 single point in our DFT code (243 atoms): 141 s on 32 vCPUs (AMD EPYC).", "r²SCAN+rVV10 relaxation in our DFT code, 5 runs (244 atoms): 20 to 53 s each on one H100."]}